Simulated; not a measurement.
{"material": "In₀.₂₅Ga₀.₇₅P/Hg₀.₁₂₅Zn₀.₈₇₅S₀.₆₈₇₅Se₀.₃₁₂₅ on GaAs(110)", "family": "junctions between semiconductors of different families", "design": {"substrate": "GaAs", "face": "110", "first": "In0.25Ga0.75P", "second": "Hg0.125Zn0.875S0.6875Se0.3125"}, "junction": "In₀.₂₅Ga₀.₇₅P/Hg₀.₁₂₅Zn₀.₈₇₅S₀.₆₈₇₅Se₀.₃₁₂₅ on GaAs(110)", "substrate": "GaAs", "face": "110", "method": "VASP. Each layer is strained to the substrate's lattice and relaxed in r²SCAN+rVV10. Its band edges are HSE06's, plus the shift that spin–orbit coupling gives the valence edge in r²SCAN. A superlattice of the two, relaxed in r²SCAN, lines them up. An alloy's conduction edge is the centre of its lowest unfolded valley. Its valence edge comes from the centre of its cell's three top levels, split again by the standard three-band formula, with its parents' calculated splitting under this strain and the cell's own strength of spin–orbit coupling.", "check_against_measurements": {"summary": "Against 14 measured junctions between families, the barrier for holes missed by 0.38 eV on average and by up to 0.75. Ten have germanium or its tin alloy as one side, six of them from one laboratory, and all ten steps came out too large in size. Only two join a III–V to a II–VI, and both came out about 0.2 eV too small. The other two, with silicon and copper chloride, came out 0.6 eV too small, and silicon-rich layers were left out of these rules after that was seen. Ten were measured on (001), where the offset depends on the interface's make-up, and all were calculated on (110). Barriers for electrons missed by 0.34 on average, their changes were no better than predicting none, and the gaps weren't scored.", "properties": {"barrier for holes": {"bar": "missed, with values 0.38 eV off on average against a bar of 0.34, though its error in a change is 0.17 where predicting no change has 0.49", "least_change_taken_as_resolved": "0.65 eV"}}, "failed": {"barrier for electrons": "an error in a change of 0.34 eV, against a bar of 0.17 and 0.33 for predicting no change"}}, "limits": "The atoms are at rest and the interfaces abrupt. Each layer is taken as coherent and uniform, whether or not it could be grown so. This method's gaps are mostly too small, by up to about 0.3 eV in cubic III–V compounds, 0.5 in cubic II–VI ones and 0.9 in ZnO, so it can close a narrow gap that is really open. Real interfaces between families mix and dope each other, which is left out. Against the centre of the top levels in cells of 256 atoms, in r²SCAN without spin–orbit coupling, an alloy's valence edge was mostly within 0.04 eV, but up to 0.12 too low in alloys of very unlike anions, whose highest, partly localised level lay up to 0.18 above it. The small cell also mixes the valleys, so the conduction edge can lie 0.3 eV above the cell's lowest level, and is then uncertain by about 0.1.", "definition": "A barrier is the step in energy that a carrier meets in passing from the first layer into the second, as the mean of the superlattice's two interfaces. For electrons it is the second layer's conduction edge less the first's, and for holes the first layer's valence edge less the second's.", "barriers_eV": {"HSE06": {"electrons": -0.397, "holes": 0.67}, "HSE06 with spin–orbit coupling": {"electrons": -0.397, "holes": 0.65}}, "alignment_as_calculated": "of type II, with electrons in the second layer and holes in the first, whose edges lie 1.50 eV apart, though its smaller barrier is near enough to zero for the method's error to change the type", "first_layer": {"material": "In0.25Ga0.75P", "cell": "one special quasirandom structure of 32 atoms", "unstrained_a_by_Vegards_law_A": 5.548, "mean_strain_in_plane_percent": 1.86, "strain_along_growth_axis_percent": -0.93, "mean_tensile_stress_in_plane_GPa": 3.3, "mean_bond_lengths_A": {"Ga–P": 2.392, "In–P": 2.53}, "band_gap_eV": {"HSE06": 1.905, "HSE06 with spin–orbit coupling": 1.899}, "HSE06_valleys_above_conduction_edge_eV": {"Γ": [0.0], "L": [0.09, 0.09, 0.35, 0.35], "X": [0.25, 0.26, 0.18], "Δ": [0.25, 0.25, 0.22]}, "splitting_of_top_two_valence_bands_from_its_parents_under_this_strain_eV": 0.174, "small_cells_own_highest_level_above_the_valence_edge_eV": 0.003, "structure_before_relaxing": {"cell_A": [[7.992, 0.0, 0.0], [0.0, 11.302, 0.0], [0.0, 0.0, 7.76]], "symbols": ["In", "P", "In", "P", "Ga", "P", "Ga", "P", "Ga", "P", "In", "P", "Ga", "P", "Ga", "P", "Ga", "P", "In", "P", "Ga", "P", "Ga", "P", "Ga", "P", "Ga", "P", "Ga", "P", "Ga", "P"], "positions_A": [[0.0, 0.0, 0.97], [0.0, 1.413, 2.91], [1.998, 2.826, 2.91], [1.998, 4.238, 0.97], [0.0, 0.0, 4.85], [0.0, 1.413, 6.79], [1.998, 2.826, 6.79], [1.998, 4.238, 4.85], [0.0, 5.651, 0.97], [0.0, 7.064, 2.91], [1.998, 8.476, 2.91], [1.998, 9.889, 0.97], [0.0, 5.651, 4.85], [0.0, 7.064, 6.79], [1.998, 8.476, 6.79], [1.998, 9.889, 4.85], [3.996, 0.0, 0.97], [3.996, 1.413, 2.91], [5.994, 2.826, 2.91], [5.994, 4.238, 0.97], [3.996, 0.0, 4.85], [3.996, 1.413, 6.79], [5.994, 2.826, 6.79], [5.994, 4.238, 4.85], [3.996, 5.651, 0.97], [3.996, 7.064, 2.91], [5.994, 8.476, 2.91], [5.994, 9.889, 0.97], [3.996, 5.651, 4.85], [3.996, 7.064, 6.79], [5.994, 8.476, 6.79], [5.994, 9.889, 4.85]]}, "structure_after_relaxing": {"cell_A": [[7.992, 0.0, 0.0], [0.0, 11.302, 0.0], [0.0, 0.0, 7.773]], "symbols": ["In", "P", "In", "P", "Ga", "P", "Ga", "P", "Ga", "P", "In", "P", "Ga", "P", "Ga", "P", "Ga", "P", "In", "P", "Ga", "P", "Ga", "P", "Ga", "P", "Ga", "P", "Ga", "P", "Ga", "P"], "positions_A": [[-0.019, -0.048, 0.918], [-0.001, 1.328, 3.01], [2.019, 2.828, 2.927], [2.0, 4.335, 0.884], [-0.015, -0.024, 4.92], [-0.009, 1.536, 6.718], [2.013, 2.864, 6.784], [2.009, 4.357, 4.941], [-0.016, 5.672, 0.922], [-0.094, 6.994, 2.915], [2.012, 8.434, 2.937], [2.095, 9.872, 0.87], [-0.017, 5.675, 4.905], [0.002, 7.121, 6.8], [2.015, 8.454, 6.784], [1.994, 9.958, 4.965], [4.013, -0.044, 0.917], [3.998, 1.241, 2.909], [5.973, 2.829, 2.928], [5.993, 4.312, 0.87], [4.008, -0.035, 4.908], [4.012, 1.449, 6.8], [5.983, 2.854, 6.786], [5.982, 4.333, 4.957], [4.012, 5.67, 0.92], [4.087, 6.968, 2.925], [5.974, 8.432, 2.935], [5.899, 9.785, 0.962], [4.011, 5.667, 4.904], [3.995, 7.097, 6.784], [5.977, 8.443, 6.789], [5.994, 9.871, 4.879]]}}, "second_layer": {"material": "Hg0.125Zn0.875S0.6875Se0.3125", "cell": "one special quasirandom structure of 32 atoms", "unstrained_a_by_Vegards_law_A": 5.524, "mean_strain_in_plane_percent": 2.3, "strain_along_growth_axis_percent": -1.8, "mean_tensile_stress_in_plane_GPa": 3.1, "mean_bond_lengths_A": {"Hg–S": 2.551, "Hg–Se": 2.621, "Zn–S": 2.369, "Zn–Se": 2.457}, "band_gap_eV": {"HSE06": 2.179, "HSE06 with spin–orbit coupling": 2.153}, "HSE06_valleys_above_conduction_edge_eV": {"Γ": [0.0], "L": [1.25, 1.31, 1.57, 1.54], "X": [1.75, 1.72, 1.64], "Δ": [1.86, 1.82, 1.74]}, "splitting_of_top_two_valence_bands_from_its_parents_under_this_strain_eV": 0.173, "small_cells_own_highest_level_above_the_valence_edge_eV": 0.019, "structure_before_relaxing": {"cell_A": [[7.992, 0.0, 0.0], [0.0, 11.302, 0.0], [0.0, 0.0, 7.706]], "symbols": ["Hg", "S", "Zn", "Se", "Zn", "S", "Zn", "S", "Zn", "Se", "Zn", "S", "Zn", "Se", "Zn", "S", "Zn", "S", "Zn", "S", "Zn", "S", "Zn", "S", "Zn", "Se", "Zn", "Se", "Zn", "S", "Hg", "S"], "positions_A": [[0.0, 0.0, 0.963], [0.0, 1.413, 2.89], [1.998, 2.826, 2.89], [1.998, 4.238, 0.963], [0.0, 0.0, 4.816], [0.0, 1.413, 6.743], [1.998, 2.826, 6.743], [1.998, 4.238, 4.816], [0.0, 5.651, 0.963], [0.0, 7.064, 2.89], [1.998, 8.476, 2.89], [1.998, 9.889, 0.963], [0.0, 5.651, 4.816], [0.0, 7.064, 6.743], [1.998, 8.476, 6.743], [1.998, 9.889, 4.816], [3.996, 0.0, 0.963], [3.996, 1.413, 2.89], [5.994, 2.826, 2.89], [5.994, 4.238, 0.963], [3.996, 0.0, 4.816], [3.996, 1.413, 6.743], [5.994, 2.826, 6.743], [5.994, 4.238, 4.816], [3.996, 5.651, 0.963], [3.996, 7.064, 2.89], [5.994, 8.476, 2.89], [5.994, 9.889, 0.963], [3.996, 5.651, 4.816], [3.996, 7.064, 6.743], [5.994, 8.476, 6.743], [5.994, 9.889, 4.816]]}, "structure_after_relaxing": {"cell_A": [[7.992, 0.0, 0.0], [0.0, 11.302, 0.0], [0.0, 0.0, 7.672]], "symbols": ["Hg", "S", "Zn", "Se", "Zn", "S", "Zn", "S", "Zn", "Se", "Zn", "S", "Zn", "Se", "Zn", "S", "Zn", "S", "Zn", "S", "Zn", "S", "Zn", "S", "Zn", "Se", "Zn", "Se", "Zn", "S", "Hg", "S"], "positions_A": [[0.095, 0.037, 0.95], [-0.002, 1.567, 3.0], [2.019, 2.768, 2.953], [1.997, 4.183, 0.969], [0.013, 0.041, 4.786], [-0.004, 1.556, 6.579], [2.017, 2.774, 6.636], [2.02, 4.203, 4.785], [-0.069, 5.536, 0.994], [-0.0, 7.089, 2.901], [2.026, 8.539, 2.908], [2.155, 9.842, 0.945], [0.023, 5.479, 4.766], [0.14, 6.962, 6.698], [2.087, 8.493, 6.681], [2.006, 9.968, 4.807], [3.916, 0.118, 0.965], [3.982, 1.465, 2.896], [5.965, 2.825, 2.898], [5.966, 4.2, 0.955], [3.983, 0.04, 4.782], [3.99, 1.45, 6.691], [5.971, 2.819, 6.691], [5.97, 4.233, 4.799], [4.027, 5.592, 0.934], [4.002, 7.056, 2.914], [5.981, 8.509, 2.987], [5.863, 9.958, 1.044], [3.971, 5.527, 4.824], [3.859, 6.926, 6.688], [5.94, 8.381, 6.613], [5.994, 10.09, 4.706]]}}, "superlattice_before_relaxing": {"cell_A": [[7.992, 0.0, 0.0], [0.0, 11.302, 0.0], [0.0, 0.0, 30.89]], "symbols": ["In", "P", "In", "P", "Ga", "P", "Ga", "P", "Ga", "P", "In", "P", "Ga", "P", "Ga", "P", "Ga", "P", "In", "P", "Ga", "P", "Ga", "P", "Ga", "P", "Ga", "P", "Ga", "P", "Ga", "P", "In", "P", "In", "P", "Ga", "P", "Ga", "P", "Ga", "P", "In", "P", "Ga", "P", "Ga", "P", "Ga", "P", "In", "P", "Ga", "P", "Ga", "P", "Ga", "P", "Ga", "P", "Ga", "P", "Ga", "P", "Hg", "S", "Zn", "Se", "Zn", "S", "Zn", "S", "Zn", "Se", "Zn", "S", "Zn", "Se", "Zn", "S", "Zn", "S", "Zn", "S", "Zn", "S", "Zn", "S", "Zn", "Se", "Zn", "Se", "Zn", "S", "Hg", "S", "Hg", "S", "Zn", "Se", "Zn", "S", "Zn", "S", "Zn", "Se", "Zn", "S", "Zn", "Se", "Zn", "S", "Zn", "S", "Zn", "S", "Zn", "S", "Zn", "S", "Zn", "Se", "Zn", "Se", "Zn", "S", "Hg", "S"], "positions_A": [[7.973, 11.254, 0.918], [7.991, 1.328, 3.01], [2.019, 2.828, 2.927], [2.0, 4.335, 0.884], [7.977, 11.278, 4.92], [7.983, 1.536, 6.718], [2.013, 2.864, 6.784], [2.009, 4.357, 4.941], [7.975, 5.672, 0.922], [7.897, 6.994, 2.915], [2.012, 8.434, 2.937], [2.095, 9.872, 0.87], [7.975, 5.675, 4.905], [0.002, 7.121, 6.8], [2.015, 8.454, 6.784], [1.994, 9.958, 4.965], [4.013, 11.258, 0.917], [3.998, 1.241, 2.909], [5.973, 2.829, 2.928], [5.993, 4.312, 0.87], [4.008, 11.267, 4.908], [4.012, 1.449, 6.8], [5.983, 2.854, 6.786], [5.982, 4.333, 4.957], [4.012, 5.67, 0.92], [4.087, 6.968, 2.925], [5.974, 8.432, 2.935], [5.899, 9.785, 0.962], [4.011, 5.667, 4.904], [3.995, 7.097, 6.784], [5.977, 8.443, 6.789], [5.994, 9.871, 4.879], [7.973, 11.254, 8.691], [7.991, 1.328, 10.783], [2.019, 2.828, 10.7], [2.0, 4.335, 8.658], [7.977, 11.278, 12.693], [7.983, 1.536, 14.491], [2.013, 2.864, 14.557], [2.009, 4.357, 12.714], [7.975, 5.672, 8.695], [7.897, 6.994, 10.688], [2.012, 8.434, 10.71], [2.095, 9.872, 8.643], [7.975, 5.675, 12.678], [0.002, 7.121, 14.573], [2.015, 8.454, 14.557], [1.994, 9.958, 12.739], [4.013, 11.258, 8.69], [3.998, 1.241, 10.682], [5.973, 2.829, 10.701], [5.993, 4.312, 8.643], [4.008, 11.267, 12.681], [4.012, 1.449, 14.573], [5.983, 2.854, 14.559], [5.982, 4.333, 12.731], [4.012, 5.67, 8.693], [4.087, 6.968, 10.699], [5.974, 8.432, 10.708], [5.899, 9.785, 8.735], [4.011, 5.667, 12.677], [3.995, 7.097, 14.557], [5.977, 8.443, 14.562], [5.994, 9.871, 12.652], [0.095, 0.037, 16.496], [7.99, 1.567, 18.547], [2.019, 2.768, 18.5], [1.997, 4.183, 16.516], [0.013, 0.041, 20.332], [7.988, 1.556, 22.125], [2.017, 2.774, 22.182], [2.02, 4.203, 20.332], [7.923, 5.536, 16.541], [7.992, 7.089, 18.447], [2.026, 8.539, 18.454], [2.155, 9.842, 16.491], [0.023, 5.479, 20.312], [0.14, 6.962, 22.245], [2.087, 8.493, 22.227], [2.006, 9.968, 20.353], [3.916, 0.118, 16.512], [3.982, 1.465, 18.442], [5.965, 2.825, 18.444], [5.966, 4.2, 16.502], [3.983, 0.04, 20.329], [3.99, 1.45, 22.237], [5.971, 2.819, 22.237], [5.97, 4.233, 20.345], [4.027, 5.592, 16.48], [4.002, 7.056, 18.46], [5.981, 8.509, 18.533], [5.863, 9.958, 16.591], [3.971, 5.527, 20.37], [3.859, 6.926, 22.235], [5.94, 8.381, 22.16], [5.994, 10.09, 20.253], [0.095, 0.037, 24.168], [7.99, 1.567, 26.218], [2.019, 2.768, 26.171], [1.997, 4.183, 24.187], [0.013, 0.041, 28.004], [7.988, 1.556, 29.797], [2.017, 2.774, 29.854], [2.02, 4.203, 28.003], [7.923, 5.536, 24.213], [7.992, 7.089, 26.119], [2.026, 8.539, 26.126], [2.155, 9.842, 24.163], [0.023, 5.479, 27.984], [0.14, 6.962, 29.916], [2.087, 8.493, 29.899], [2.006, 9.968, 28.025], [3.916, 0.118, 24.184], [3.982, 1.465, 26.114], [5.965, 2.825, 26.116], [5.966, 4.2, 24.174], [3.983, 0.04, 28.0], [3.99, 1.45, 29.909], [5.971, 2.819, 29.909], [5.97, 4.233, 28.017], [4.027, 5.592, 24.152], [4.002, 7.056, 26.132], [5.981, 8.509, 26.205], [5.863, 9.958, 24.262], [3.971, 5.527, 28.042], [3.859, 6.926, 29.906], [5.94, 8.381, 29.832], [5.994, 10.09, 27.924]]}, "superlattice_after_relaxing": {"cell_A": [[7.992, 0.0, 0.0], [0.0, 11.302, 0.0], [0.0, 0.0, 30.89]], "symbols": ["In", "P", "In", "P", "Ga", "P", "Ga", "P", "Ga", "P", "In", "P", "Ga", "P", "Ga", "P", "Ga", "P", "In", "P", "Ga", "P", "Ga", "P", "Ga", "P", "Ga", "P", "Ga", "P", "Ga", "P", "In", "P", "In", "P", "Ga", "P", "Ga", "P", "Ga", "P", "In", "P", "Ga", "P", "Ga", "P", "Ga", "P", "In", "P", "Ga", "P", "Ga", "P", "Ga", "P", "Ga", "P", "Ga", "P", "Ga", "P", "Hg", "S", "Zn", "Se", "Zn", "S", "Zn", "S", "Zn", "Se", "Zn", "S", "Zn", "Se", "Zn", "S", "Zn", "S", "Zn", "S", "Zn", "S", "Zn", "S", "Zn", "Se", "Zn", "Se", "Zn", "S", "Hg", "S", "Hg", "S", "Zn", "Se", "Zn", "S", "Zn", "S", "Zn", "Se", "Zn", "S", "Zn", "Se", "Zn", "S", "Zn", "S", "Zn", "S", "Zn", "S", "Zn", "S", "Zn", "Se", "Zn", "Se", "Zn", "S", "Hg", "S"], "positions_A": [[8.026, 11.269, 0.968], [7.996, 1.401, 3.015], [2.018, 2.897, 2.974], [2.003, 4.315, 0.9], [7.979, 11.333, 4.918], [7.983, 1.596, 6.713], [2.012, 2.923, 6.799], [2.008, 4.43, 4.972], [7.985, 5.596, 1.032], [7.899, 7.051, 2.924], [2.012, 8.502, 2.901], [2.117, 9.882, 0.786], [7.974, 5.74, 4.92], [-0.001, 7.181, 6.813], [2.015, 8.511, 6.797], [1.994, 10.004, 4.961], [3.974, 11.288, 1.007], [3.986, 1.321, 2.945], [5.97, 2.895, 2.914], [5.985, 4.315, 0.821], [4.007, 11.317, 4.923], [4.01, 1.508, 6.807], [5.982, 2.913, 6.795], [5.983, 4.391, 4.961], [3.997, 5.624, 0.981], [4.084, 7.025, 2.917], [5.972, 8.483, 2.997], [5.894, 9.931, 1.126], [4.012, 5.73, 4.907], [3.997, 7.157, 6.788], [5.978, 8.503, 6.816], [5.995, 9.927, 4.922], [7.973, 11.316, 8.685], [7.992, 1.387, 10.777], [2.019, 2.889, 10.709], [1.999, 4.394, 8.669], [7.969, 11.323, 12.679], [7.98, 1.615, 14.426], [2.025, 2.862, 14.455], [2.007, 4.442, 12.71], [7.976, 5.729, 8.701], [7.895, 7.057, 10.683], [2.01, 8.501, 10.751], [2.094, 9.929, 8.664], [7.974, 5.755, 12.677], [-0.004, 7.152, 14.582], [2.014, 8.466, 14.602], [1.993, 10.014, 12.807], [4.01, 11.321, 8.697], [3.995, 1.301, 10.688], [5.972, 2.892, 10.739], [5.992, 4.366, 8.664], [4.008, 11.327, 12.684], [3.99, 1.491, 14.562], [5.952, 2.872, 14.556], [5.977, 4.412, 12.777], [4.01, 5.728, 8.695], [4.086, 7.033, 10.691], [5.973, 8.492, 10.701], [5.897, 9.853, 8.745], [4.006, 5.75, 12.676], [4.0, 7.13, 14.574], [5.981, 8.444, 14.476], [5.988, 9.932, 12.633], [0.079, 0.121, 16.349], [7.993, 1.495, 18.546], [2.016, 2.706, 18.465], [1.997, 4.22, 16.509], [0.018, -0.016, 20.329], [7.987, 1.485, 22.131], [2.015, 2.71, 22.17], [2.023, 4.13, 20.312], [7.914, 5.658, 16.388], [7.994, 7.022, 18.447], [2.022, 8.466, 18.5], [2.109, 9.798, 16.559], [0.023, 5.406, 20.295], [0.142, 6.893, 22.23], [2.089, 8.423, 22.22], [2.01, 9.912, 20.366], [3.922, 0.068, 16.447], [3.988, 1.392, 18.42], [5.973, 2.753, 18.452], [5.989, 4.191, 16.529], [3.983, -0.014, 20.321], [3.993, 1.386, 22.232], [5.974, 2.752, 22.225], [5.969, 4.165, 20.34], [4.068, 5.658, 16.401], [4.002, 6.993, 18.484], [5.982, 8.44, 18.497], [5.892, 9.839, 16.489], [3.971, 5.458, 20.384], [3.866, 6.863, 22.241], [5.948, 8.328, 22.125], [5.995, 10.031, 20.206], [0.081, -0.045, 24.169], [7.99, 1.503, 26.212], [2.021, 2.703, 26.164], [1.999, 4.118, 24.179], [0.013, -0.022, 27.985], [7.991, 1.478, 29.829], [2.015, 2.819, 29.974], [2.018, 4.116, 28.01], [7.926, 5.478, 24.207], [7.992, 7.019, 26.121], [2.025, 8.471, 26.085], [2.154, 9.778, 24.138], [0.017, 5.392, 27.976], [0.112, 6.95, 29.872], [2.093, 8.464, 29.828], [2.009, 9.919, 27.945], [3.918, 0.049, 24.173], [3.985, 1.398, 26.105], [5.965, 2.753, 26.063], [5.969, 4.142, 24.147], [3.991, -0.025, 27.992], [4.006, 1.381, 29.945], [5.982, 2.816, 29.901], [5.971, 4.147, 27.955], [4.029, 5.531, 24.159], [3.997, 6.982, 26.144], [5.974, 8.438, 26.221], [5.854, 9.873, 24.259], [3.975, 5.435, 28.046], [3.886, 6.893, 29.881], [5.928, 8.494, 30.056], [5.997, 10.013, 27.938]]}, "run_times": ["r²SCAN+rVV10 relaxation of a strained layer in VASP, 2 runs (32 atoms): 1,885 to 2,362 s each on 16 vCPUs (AMD EPYC).", "r²SCAN and HSE06 levels of a strained layer in VASP, 2 runs (32 atoms): 1,495 to 1,723 s each on 16 vCPUs (Intel Xeon).", "r²SCAN levels of a strained layer, without and with spin–orbit coupling, in VASP, 2 runs (32 atoms): 718 to 1,730 s each on 16 vCPUs (AMD EPYC, Intel Xeon).", "r²SCAN relaxation of the superlattice in VASP (128 atoms): 2,847 s on 60 vCPUs (Intel Xeon)."]}